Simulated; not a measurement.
{"formula": "RhPtZnIn", "space_group": "Pmmm", "property": "orbital make-up of the electronic states", "method": {"name": "r²SCAN, with Löwdin's projections of the states", "program": "our DFT code", "known_error": "In our tests on 61 crystals, our DFT code and VASP agreed within 0.05 eV on a centre and 1 point on a share nine times in ten, but another choice of orbitals often changes a share by 10 to 60% of itself, and typically moves a centre by 0.1 eV, or by 0.3 for an early metal's d and 0.7 for a metal's p."}, "notes": ["Our DFT code projects the states on free atoms' orbitals, made orthogonal by Löwdin's method, and our own script averages over energy, so counts and shares are approximate.", "A shell's centre is the mean energy of the middle 80% of its filled states, over all its element's atoms, and its marks are the means around their 10% and 90% points. Its count includes its share of the bonds, so a formally empty shell has one too.", "In our tests against measurement (in arXiv:1505.05245 and arXiv:2007.11150), r²SCAN put the d states of Zn and Cd 1.6 to 3.2 eV too high.", "Energies are from the Fermi level, and states are counted down to −12 eV, or −17 for Zn 3d, In 5s and In 5p. A shell may have gaps between its marks, so its centre is a mean and needn't be a level. Weight in a distant band can pull a mark far out, and the centre too.", "Densities of states are of both spins, and are converged to about 5%, except beside narrow peaks and in dips. Those at the Fermi level are averaged over about 0.1 eV, so beside a steep edge they take in its tail.", "The rest of the states lies in shells that aren't named, such as most elements' outer s, or in no orbital, as between the atoms. Most metals' empty p shells aren't projected on, so their neighbours' counts and shares take in part of that weight.", "These states are calculated without spin–orbit coupling, which would split In 5p and Pt 5d."], "values": {"filled_shells": {"Rh 4d": {"electrons_per_atom": 8.6, "centre_eV": -2.26, "lower_mark_eV": -4.6, "upper_mark_eV": -1.0}, "Pt 5d": {"electrons_per_atom": 9.2, "centre_eV": -3.41, "lower_mark_eV": -5.5, "upper_mark_eV": -1.6}, "Zn 3d": {"electrons_per_atom": 10.0, "centre_eV": -7.36, "lower_mark_eV": -7.6, "upper_mark_eV": -6.6}, "In 5s": {"electrons_per_atom": 1.1, "centre_eV": -6.98, "lower_mark_eV": -9.3, "upper_mark_eV": -2.5}, "In 5p": {"electrons_per_atom": 2.3, "centre_eV": -4.39, "lower_mark_eV": -7.8, "upper_mark_eV": -1.2}}, "states_at_the_fermi_level_per_eV_per_atom": 0.24, "mean_states_per_eV_per_atom_in_ranges_from_the_fermi_level": {"−1.5 to 0 eV": 0.59, "−0.3 to 0 eV": 0.23, "0 to 0.3 eV": 0.23, "0 to 1.5 eV": 0.32}, "shares_at_the_fermi_level_percent": {"Rh 4d": 43, "In 5p": 20, "Pt 5d": 15, "In 5s": 5, "Zn 3d": 1, "the rest": 17}, "states_at_the_fermi_level_per_eV_per_atom_of_its_element": {"Rh 4d": 0.41, "Pt 5d": 0.14, "Zn 3d": 0.008, "In 5s": 0.044, "In 5p": 0.19}}, "structure": {"cell": {"a": 3.506, "b": 4.159, "c": 4.229}, "sites": [["Rh", "1a", 0, 0, 0], ["Pt", "1g", 0, 0.5, 0.5], ["Zn", "1d", 0.5, 0, 0.5], ["In", "1f", 0.5, 0.5, 0]], "relaxed_in": "r²SCAN", "starting_structure": "a calculated one from the Alexandria database"}, "ground_state": {"method": "r²SCAN", "program": "our DFT code", "energy_above_hull_meV_per_atom": 39, "magnetic_order": "none"}, "notes_on_the_results": {"notes": ["Within 1.5 eV of the Fermi level the density of states, per eV and atom and averaged over about 0.1 eV, is highest (1.59) at the lower end of that range. Within 1.5 eV of the Fermi level it is lowest (0.22) at +0.50 eV."]}, "run_times": {"this_property": ["Our DFT code, r²SCAN single point with density of states (4 atoms, 810 k-points, 4,864-point k-mesh for the density of states): 35 s on 4 vCPUs (AMD EPYC)."]}}